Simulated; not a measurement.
{"formula": "ScZr2Rh3", "space_group": "P4/mmm", "property": "Bader charges", "method": {"name": "r²SCAN, with Bader's analysis of the density", "program": "our DFT code", "known_error": "In our tests on over 100 crystals, our DFT code's and VASP's mean charges of an element differed by 0.01 e in the median, and by about 0.3 e at most, in perchlorates, where our DFT code's match a calculation with all the electrons."}, "notes": ["A Bader charge is not an oxidation state: in a salt it's usually smaller, and in an alloy it also counts how the atoms share the space.", "Our own script averages the atoms' charges, and gives any maximum of the density on a bond between two like atoms of a non-metal or metalloid to those atoms.", "Electrons between the atoms, as in an electride, count as an atom's unless the density has a maximum there."], "structure": {"cell": {"a": 3.226, "c": 9.99}, "sites": [["Sc", "1a", 0, 0, 0], ["Zr", "2g", 0, 0, 0.3306], ["Rh", "1d", 0.5, 0.5, 0.5], ["Rh", "2h", 0.5, 0.5, 0.1659]], "relaxed_in": "r²SCAN", "starting_structure": "a calculated one from the Alexandria database"}, "values": {"mean_charges_e": {"Sc": 1.58, "Zr": 1.58, "Rh": -1.58}, "mean_basin_volumes_Å3": {"Sc": 10.4, "Zr": 13.4, "Rh": 22.3}}, "ground_state": {"method": "r²SCAN", "program": "our DFT code", "energy_above_hull_meV_per_atom": 50, "magnetic_order": "none"}, "run_times": {"this_property": ["Our DFT code, r²SCAN single point with Bader charges (6 atoms, 864 k-points): 12 s on 4 vCPUs (AMD EPYC)."]}}